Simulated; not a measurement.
{"formula": "CaRe3(OH)3S4·3H2O", "space_group": "P-3", "property": "band gap", "method": {"name": "HSE06, without phonons or spin–orbit coupling, but for the values that name the coupling", "program": "dft", "known_error": "In our tests on 25 oxides of early transition metals to which it gave 2 to 4 eV, HSE06 missed the measured gap, mostly an edge of absorption, by 0.4 eV on average, and was usually too wide."}, "notes": ["The change that spin–orbit coupling makes to the gap is from HSE06 made self-consistent with it."], "caution": "The crystal's structure or ground state is in some doubt; see the notes after the results.", "structure": {"cell": {"a": 8.273, "c": 9.294}, "sites": [["Ca", "2d", "1/3", "2/3", 0.1157], ["Re", "6g", 0.0537, 0.2007, 0.3866], ["O", "6g", 0.1021, 0.4255, 0.2528], ["O", "6g", 0.1326, 0.7293, 0.9716], ["H", "6g", 0.0507, 0.4906, 0.3067], ["H", "6g", 0.136, 0.3262, 0.9621], ["H", "6g", 0.0626, 0.6769, 0.8805], ["S", "2c", 0, 0, 0.1831], ["S", "6g", 0.1025, 0.3763, 0.6043]], "relaxed_in": "r²SCAN+rVV10", "starting_structure": "a calculated one from the Materials Project"}, "values": {"band_gap_eV": 3.46, "gap_type": "indirect, but nearly direct", "valence_top_at": "M", "conduction_bottom_at": "A", "least_direct_gap_eV": 3.47, "least_direct_gap_at": "M", "band_gap_with_spin_orbit_eV": 3.32, "least_direct_gap_with_spin_orbit_eV": 3.35}, "ground_state": {"method": "r²SCAN+rVV10", "program": "dft", "energy_above_hull_meV_per_atom": 0, "band_gap_eV": 2.86, "band_gap_with_spin_orbit_eV": 2.73, "magnetic_order": "none"}, "notes_on_the_results": {"notes": ["The remaining notes are on the crystal's structure and ground state.", "The crystal's relaxation moved far from the starting structure."]}, "run_times": {"this_property": ["HSE06 single point with band energies, 2 runs (46 atoms, bands at 2 k-points): 30 s (9 k-points) and 54 s (18 k-points) on 16 vCPUs (AMD EPYC).", "HSE06+SOC single point with band energies (46 atoms, 9 k-points, bands at 2 k-points): 2.5 min on 32 vCPUs (AMD EPYC).", "Together these used 1.7 vCPU-hours."]}}